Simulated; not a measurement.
{"what": "The passage of one Ca atom through monolayer 1T-PtS₂ with two S vacancies, one in each face and as close as they can be.", "series": ["Metals through monolayer 1T-PtS₂ with two S vacancies, one in each face and as close as they can be (the metal changes)", "Ca through openings in monolayer 1T-PtS₂ (the opening changes)", "Ca through sheets with two chalcogen vacancies, one in each face and as close as they can be (the sheet changes)"], "method": "Plane-wave PAW DFT in our DFT code, with a smooth cutoff about 570 eV, Gaussian smearing of 0.01 eV, a dipole correction and a search for lower electronic states at each minimum and top. Structures, and every value that names no other method, are from r²SCAN+rVV10 on Γ alone, at its own lattice constant. The values of HSE06+rVV10, rev-vdW-DF2, RPBE are single points at those structures, and not their own minima or saddles. HSE06's rVV10 has our DFT code's own fitted damping. RPBE has no dispersion. Each value under energies includes the change that r²SCAN+rVV10 gave on a Γ-centred 3×3 k-mesh. The periodic cell is neutral, with one guest, and the sheet free-standing, with no substrate, metal film or field. Energies are static, with no zero-point or thermal terms, and with collinear spin and no spin–orbit coupling.", "search": "The learned potential PET-MAD-S 1.6 proposed the structures: it dropped the atom on up to ten spots of each face (or of one, where they're alike) and put it at 16 random places in the sheet, all within 3.3 Å of the defect's middle, and relaxed 14 ways through, of which 3 had their minima relaxed in DFT. The minima and tops given here were then relaxed in r²SCAN+rVV10, with every atom free and the cell fixed, the tops by a climbing elastic band. The atom was also dropped into the widest channel in r²SCAN+rVV10 itself. The path is the lowest over all those hops, which may be joined through copies by symmetry. Hops that looked far lower than the highest weren't climbed. No path was tried on which the atom stays behind in place of one of the sheet's, so a lower route may exist.", "lab_check": "The barriers are unchecked, as we found no measured one for a metal's passage through a known opening. Against related measurements, mostly on supported sheets or bulk crystals, r²SCAN+rVV10 missed two of our marks. Taking a top under the free atom's energy plus 0.3 eV as passable, it gave 4 of 5 reported outcomes (3 of them inferred with DFT's help), but not the only one that was blocked, Au at bilayer silica. For K on graphene it gave a binding 46% (0.46 eV) stronger, and a height just over 7% lower, than those on graphite, against marks of 25% and 7%. It met our marks on 6 bond lengths in graphene's holes (1.2% off on average; 4 are EXAFS fits of N-doped carbon powders) and on adatoms' sites and magnetism (5 of 6 right, but not Co's site).", "known_errors": "The search can miss a lower path or minimum. A second one, with other random starts and twice the effort, moved 5 of 58 random cases' barriers by over 0.1 eV: one down by 0.4 eV (53%), and four up by 8 to 14%. Another learned potential led DFT to a barrier over 0.1 eV lower in 2 of 27 (by 4 to 5%), and to such a deeper minimum in 1 of 28 (by 7% of its binding). Cells about twice as large moved 10 barriers by 0.05 eV on average (1.5% of their mean, but 45% of the smallest), and their binding energies by up to 7%, though the cases that depend most on the k-mesh weren't among them. In 4 cases VASP, on the same structures, differed by up to 0.02 eV in the barrier (at most 8%) and up to 0.13 eV in the binding energy (29% of that one).", "definitions": "A minimum counts if the guest has pulled none of the sheet's atoms from its place and lies within 4.1 Å of the defect's axis, or else only where no other was found. A landing is the lowest such one that an atom dropped from that side relaxed into, which can lie within the sheet, or at which the proposed paths stopped at over 1.8 Å from the middle on that side, if the way from there has the same top. A barrier is the path's top over that landing, so it leaves out the energy to get away again afterwards. The binding energy is the free atom's and the empty sheet's, less that of the deepest minimum that counts, which needn't lie on the path. A height is over the sheet's middle plane, as that lies about the atom. The solid metal is fcc Ca.", "empty_sheet": {"cell": "Pt16S30", "unstrained_lattice_constant_A": 3.524, "faces_are_alike": true, "widest_straight_channel_radius_to_the_nuclei_A": 1.9, "cell_moment_muB": {"r²SCAN+rVV10": 0.0, "HSE06+rVV10": 0.0, "rev-vdW-DF2": 0.0, "RPBE": 0.0}, "highest_filled_and_lowest_empty_level_from_the_upper_vacuum_eV": {"r²SCAN+rVV10": [-6.14, -5.29], "HSE06+rVV10": [-6.33, -5.17]}, "about": "This is the lowest form that was found from starts near the plain cut. One whose atoms have hopped to other sites could be lower.", "largest_move_as_the_opening_relaxed_A": 0.17}, "free_atom_moment_muB": {"r²SCAN+rVV10": 0.0, "HSE06+rVV10": 0.0, "rev-vdW-DF2": 0.0, "RPBE": 0.0}, "energies": {"barrier_from_above_eV": {"r²SCAN+rVV10": 2.33, "HSE06+rVV10": 2.41, "rev-vdW-DF2": 2.31, "RPBE": 2.29}, "binding_energy_eV": {"r²SCAN+rVV10": 5.3, "HSE06+rVV10": 5.11, "rev-vdW-DF2": 4.69, "RPBE": 4.1}, "top_over_the_free_atom_eV": {"r²SCAN+rVV10": -2.96, "HSE06+rVV10": -2.7, "rev-vdW-DF2": -2.37, "RPBE": -1.81}, "deepest_minimum_over_the_solid_metal_eV": {"r²SCAN+rVV10": -3.06}, "top_over_the_solid_metal_eV": {"r²SCAN+rVV10": -0.73}, "deepest_minimum_over_an_adatom_on_the_perfect_sheet_eV": {"r²SCAN+rVV10": -2.19, "HSE06+rVV10": -2.23, "rev-vdW-DF2": -2.05, "RPBE": -2.04}, "top_over_an_adatom_on_the_perfect_sheet_eV": {"r²SCAN+rVV10": 0.14, "HSE06+rVV10": 0.18, "rev-vdW-DF2": 0.27, "RPBE": 0.25}}, "agreement": {"barrier_from_above": "The 4 functionals span 0.12 eV (5% of r²SCAN+rVV10's value), and agree on the sign.", "binding_energy": "The 4 functionals span 1.20 eV (23% of r²SCAN+rVV10's value), and agree on the sign.", "top_over_the_free_atom": "The 4 functionals span 1.15 eV (39% of r²SCAN+rVV10's value), and agree on the sign."}, "rates": {"about": "log₁₀ of the passages a second of an atom at the upper landing, by Arrhenius's law with an assumed, and not calculated, attempt frequency of 10¹³ per second. It leaves out getting away on the far side, and the atom's leaving by easier ways.", "at_100_C": {"r²SCAN+rVV10": -18.5, "HSE06+rVV10": -19.5, "rev-vdW-DF2": -18.2, "RPBE": -17.9, "spread_in_decades": 1.6}, "at_400_C": {"r²SCAN+rVV10": -4.4, "HSE06+rVV10": -5.0, "rev-vdW-DF2": -4.3, "RPBE": -4.1, "spread_in_decades": 0.9}}, "landing_from_above": {"height_A": 1.99, "nearest_neighbours_A": {"S": [2.66, 2.94], "Pt": [2.72, 3.03]}, "guest_hirshfeld_moment_muB": 0.0, "guest_bader_charge_e": 1.51, "sheet_bonds_opened": ["Pt–S from 2.41 to 3.64 Å"], "largest_move_of_a_sheet_atom_A": 0.66, "cell_moment_muB": {"r²SCAN+rVV10": 0.0, "HSE06+rVV10": 0.0, "rev-vdW-DF2": 0.0, "RPBE": 0.0}, "highest_filled_and_lowest_empty_level_from_the_upper_vacuum_eV": {"r²SCAN+rVV10": [-5.19, -4.52], "HSE06+rVV10": [-5.45, -4.41]}}, "top_of_the_path": {"height_A": -1.88, "nearest_neighbours_A": {"Pt": [2.8, 2.83, 2.93]}, "guest_hirshfeld_moment_muB": 0.11, "guest_bader_charge_e": 1.49, "sheet_bonds_opened": ["Pt–S from 2.35 to 3.31 Å"], "largest_move_of_a_sheet_atom_A": 1.23, "cell_moment_muB": {"r²SCAN+rVV10": 0.0, "HSE06+rVV10": 0.0, "rev-vdW-DF2": 0.0, "RPBE": 0.0}, "highest_filled_and_lowest_empty_level_from_the_upper_vacuum_eV": {"r²SCAN+rVV10": [-5.85, -5.46], "HSE06+rVV10": [-6.13, -5.41]}, "energy_of_bending_the_sheet_alone_eV": 2.52}, "path": {"about": "From above to below, in r²SCAN+rVV10, without the finer mesh. Energies count from the landing from above, and the images' include the smearing's entropy.", "steps": [{"minimum_eV": 0.0, "height_A": 1.99, "nearest_neighbours_A": {"S": [2.66, 2.94], "Pt": [2.72, 3.03]}}, {"hop": "climbed", "top_eV": 1.4, "images_height_A": [1.99, 2.21, 2.15, 1.86, 1.61], "images_eV": [0.0, 0.44, 0.6, 1.4, 1.18], "images_cell_moment_muB": [0.0, 0.0, 0.0, 0.0, 0.0]}, {"minimum_eV": 1.18, "height_A": 1.61, "nearest_neighbours_A": {"S": [2.65, 2.82], "Pt": [2.86, 2.99]}}, {"hop": "climbed", "top_eV": 2.32, "images_height_A": [1.61, 0.5, -0.61, -1.58, -1.88, -1.98, -2.1, -2.09, -1.99], "images_eV": [1.18, 1.57, 2.08, 2.26, 2.32, 1.03, 0.67, 0.62, 0.0], "images_cell_moment_muB": [0.0, 0.0, 0.0, 0.0, 0.0, 0.0, 0.0, 0.0, 0.0]}, {"minimum_eV": 0.0, "height_A": -1.99, "nearest_neighbours_A": {"S": [2.66, 2.94], "Pt": [2.72, 3.03]}}], "crosses_this_far_from_the_axis_A": 0.7, "higher_paths_tops_eV": [2.36, 2.43]}, "structures": {"about": "Cartesian positions in Å, from r²SCAN+rVV10, of the guest and of 24 of the sheet's atoms about its way.", "cell": [[14.094, 0.0, 0.0], [-7.047, 12.206, 0.0], [0.0, 0.0, 16.0]], "empty": ["Pt -0.80 1.38 0.00", "Pt -2.62 4.54 0.00", "S -0.84 3.47 1.19", "S -2.58 2.47 -1.19", "Pt 2.62 -4.54 0.00", "Pt 0.80 -1.38 0.00", "S 2.58 -2.47 1.19", "S 0.84 -3.47 -1.19", "Pt 2.59 1.50 -0.08", "S 4.33 0.50 1.22", "S 2.55 -0.49 -1.29", "Pt 0.87 4.53 -0.05", "S 2.60 3.50 1.22", "S 0.85 2.45 -1.29", "Pt 4.35 -1.51 -0.05", "S -4.42 -2.55 1.22", "Pt -4.35 1.51 0.05", "S -2.55 0.49 1.29", "S -4.33 -0.50 -1.22", "Pt -0.87 -4.53 0.05", "S 0.89 -5.57 1.29", "Pt -2.59 -1.50 0.08", "S -0.85 -2.45 1.29", "S -2.60 -3.50 -1.22"], "landing_from_above": ["Ca 1.57 -0.56 1.87", "Pt -0.68 1.41 -0.03", "Pt -2.61 4.53 -0.03", "S -0.84 3.57 1.22", "S -2.58 2.45 -1.22", "Pt 2.65 -4.58 0.09", "Pt 0.42 -1.28 -0.49", "S 3.00 -2.78 1.59", "S 0.91 -3.48 -1.14", "Pt 2.52 1.55 -0.09", "S 4.24 0.51 1.28", "S 2.47 -0.48 -1.30", "Pt 0.87 4.57 -0.07", "S 2.59 3.54 1.20", "S 0.86 2.54 -1.33", "Pt 4.33 -1.54 0.04", "S -4.44 -2.53 1.20", "Pt -4.34 1.50 0.05", "S -2.48 0.48 1.22", "S -4.35 -0.49 -1.25", "Pt -0.85 -4.56 0.04", "S 0.88 -5.60 1.31", "Pt -2.63 -1.52 0.04", "S -0.81 -2.41 1.14", "S -2.60 -3.54 -1.25"], "top_of_the_path": ["Ca -1.07 -0.65 -1.91", "Pt -0.82 2.00 -1.06", "Pt -2.68 4.56 -0.09", "S -0.87 3.39 0.95", "S -2.98 2.58 -1.44", "Pt 2.63 -4.55 0.06", "Pt 0.89 -1.52 0.08", "S 2.78 -2.59 1.40", "S 0.83 -3.53 -1.16", "Pt 2.71 1.49 -0.08", "S 4.35 0.46 1.32", "S 2.61 -0.56 -1.20", "Pt 0.91 4.53 -0.15", "S 2.60 3.51 1.18", "S 1.27 2.58 -1.57", "Pt 4.40 -1.56 0.05", "S -4.57 -2.67 1.39", "Pt -4.43 1.52 0.08", "S -2.64 0.54 1.29", "S -4.35 -0.54 -1.12", "Pt -0.88 -4.54 0.12", "S 0.88 -5.58 1.33", "Pt -2.66 -1.50 0.28", "S -0.82 -2.47 1.37", "S -2.61 -3.46 -1.11"]}, "run_times": ["relaxation with r²SCAN+rVV10 in our DFT code (3 atoms): 8 s on 8 vCPUs (AMD EPYC).", "starting structures, relaxed by the learned potential PET-MAD-S 1.6 (46 atoms): 41 s on 4 vCPUs (AMD EPYC).", "r²SCAN+rVV10 relaxations in our DFT code, with searches for lower electronic states, 24 runs (46 to 47 atoms): 76 to 783 s each on 16 vCPUs (AMD EPYC, AMD EPYC 9755, Intel Xeon).", "a search for resting places and paths, by the learned potential PET-MAD-S 1.6 (47 atoms): 1,961 s on 8 vCPUs (AMD EPYC).", "r²SCAN+rVV10 climbing elastic band in our DFT code, with a search for lower electronic states at its top, 6 runs (47 atoms): 889 to 1,837 s each on 16 vCPUs (AMD EPYC, Intel Xeon).", "single points in our DFT code, with searches for lower electronic states, by r²SCAN+rVV10, rev-vdW-DF2, RPBE, 4 runs (1 to 47 atoms): 54 to 1,900 s each on 16 vCPUs (AMD EPYC, AMD EPYC 9755, Intel Xeon).", "HSE06+rVV10 single point in our DFT code, started from r²SCAN+rVV10's, with searches for lower electronic states, 2 runs (47 atoms): 50 to 53 s each on one H100.", "single points in our DFT code, with searches for lower electronic states, by r²SCAN+rVV10 (46 atoms): 250 s on 16 vCPUs (Intel Xeon).", "HSE06+rVV10 single point in our DFT code, started from r²SCAN+rVV10's, with searches for lower electronic states, 2 runs (1 to 46 atoms): 15 to 42 s each on one H200.", "r²SCAN+rVV10 relaxation of the solid metal in our DFT code (1 atoms): 28 s on 8 vCPUs (AMD EPYC)."]}